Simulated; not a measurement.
{"formula": "W2Mn3Si", "space_group": "R-3m", "property": "a calculation that gave no result", "of": {"calculation": "magnetocrystalline anisotropy", "settings": {"functional": "r2SCAN", "self-consistent": false}}, "method": {"name": "magnetocrystalline anisotropy, for the crystal as relaxed in r²SCAN", "program": "dft"}, "notes": ["The remaining notes are on the crystal's structure and ground state.", "r²SCAN can give a metal moments that are too large, or that the real one lacks, and can choose the wrong order."], "structure": {"cell": {"a": 4.761, "c": 11.652}, "sites": [["W", "6c", 0, 0, 0.3748], ["Mn", "9d", 0.5, 0, 0.5], ["Si", "3a", 0, 0, 0]], "relaxed_in": "r²SCAN", "starting_structure": "a calculated one from the Alexandria database"}, "ground_state": {"method": "r²SCAN", "program": "dft", "energy_above_hull_meV_per_atom": 50, "magnetic_order": "antiferromagnetic"}, "notes_on_the_results": {"notes": ["The anisotropy is not settled, since the spins' response to spin–orbit coupling comes out unstable. An unstable response may be the method's fault, or the calculated collinear order may be no minimum."]}, "run_times": {"this_calculation": ["r²SCAN single point with force-theorem magnetic anisotropy, stopped by an error, 3 runs (12 atoms, 256 k-points, spin-polarised): 22 to 39 s each on 16 vCPUs (AMD EPYC), summing to 90 s."]}}